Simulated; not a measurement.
{"formula": "TiMnRh2", "space_group": "Fm-3m", "property": "magnetocrystalline anisotropy and orbital moments", "method": {"name": "r²SCAN with spin–orbit coupling, by second variation with a local stand-in for r²SCAN's exchange–correlation kernel in the spins' response", "program": "dft", "known_error": "We haven't tested its orbital moments against measurements."}, "notes": ["Orbital moments are means over a site's atoms, within atomic spheres, in second variation, and positive where parallel to the atom's spin.", "The finest k-mesh has 729 points, with 45 empty bands and a smearing of 0.1 eV.", "The remaining notes are on the crystal's structure and ground state.", "r²SCAN can give a metal moments that are too large, or that the real one lacks, and can choose the wrong order."], "structure": {"cell": {"a": 6.12}, "sites": [["Ti", "4a", 0, 0, 0], ["Mn", "4b", 0.5, 0.5, 0.5], ["Rh", "8c", 0.25, 0.25, 0.25]], "relaxed_in": "r²SCAN", "starting_structure": "a calculated one from the Open Quantum Materials Database"}, "values": {"anisotropy_constant_MJ_per_m3": null, "spin_magnetisation_T": 1.0, "orbital_moments_μB": {"spins along a": {"Ti": 0.003, "Mn": 0.009, "Rh": 0.019}}}, "ground_state": {"method": "r²SCAN", "program": "dft", "energy_above_hull_meV_per_atom": 0, "magnetic_order": "ferromagnetic"}, "notes_on_the_results": {"notes": ["Spin–orbit coupling is added to the collinear state by second variation. In r²SCAN the spin moments within atomic spheres are Mn 3.99, Rh 0.46 μB.", "The crystal and its order are cubic, so to second order in the coupling no direction is favoured. The fourth-order constant that is left isn't calculated. In a metal it is usually some hundredths of a MJ/m³, but can be much more where an atom has a large orbital moment."]}, "run_times": {"this_property": ["r²SCAN single point with force-theorem magnetic anisotropy (4 atoms, 9×9×9 k-mesh, spin-polarised): 16 s on 4 vCPUs (AMD EPYC)."]}}